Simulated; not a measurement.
{"title": "On fluorinated rutile SnO₂(110), with 9.3 F per nm², one Sn atom takes 1 CO", "sort": "ligand addition", "process": "A model of a step in thermal atomic layer etching. Materials and reagents are varied systematically, so this pair needn't be a known or workable etch.", "surface": "fluorinated rutile SnO₂(110), with 9.3 F per nm². The reacting atom is one of the top Sn atoms, chosen for its bonds to F. It starts with 5 O and 1 F as neighbours, of which 1 F is terminal.", "notation": "Each energy is that of its equation's right side less the left, so it's negative where energy is released. What isn't in square brackets is a gas.", "series": [{"series": "On fluorides and fluorinated surfaces, a metal atom takes 1 CO", "what_changes": "the surface", "here": "fluorinated rutile SnO₂(110), with 9.3 F per nm²"}, {"series": "On fluorinated rutile SnO₂(110), with 9.3 F per nm², one Sn atom takes 1 of a neutral base", "what_changes": "the ligand", "here": "CO"}, {"series": "On fluorinated rutile SnO₂(110), with 9.3 F per nm², one Sn atom takes one CO after another", "what_changes": "their number", "here": 1}], "method": {"slab": "The slab was cut from the bulk crystal, with 4 trilayers, of which the lowest 2 are held. Some of the top layer's O were each exchanged for two F, at places that were sought with the learned potential PET-MAD and ranked in r²SCAN+rVV10. Its back has the same ending, which is held too. For this record DFT relaxed all but the 78 held atoms of the slab's 156 (Sn₄₈O₈₄F₂₄), in a periodic cell of 11.71 by 11.71 Å at 70° (1.29 nm²) that is 35 Å high.", "dft": "Plane-wave PAW DFT in our DFT code, with a cutoff of 570 eV (around which the plane waves fade out), the Γ point alone, Gaussian smearing of 0.02 eV and a dipole correction. Each gas is one molecule in a box, at the same cutoff. Structures were converged on r²SCAN+rVV10's own forces, to 0.03 eV/Å unless a doubt says otherwise, by our optimiser, in which a learned potential only chooses the next point. Each energy is then a single point with a search for lower electronic states, magnetic ones included. The values in HSE06-D3(BJ), rev-vdW-DF2, RPBE and ωB97M-V are such single points on r²SCAN+rVV10's structures, and not those methods' own minima or saddles. RPBE has no dispersion term, so can put a state that dispersion binds, as it does a large adsorbed molecule, far too high.", "search": "Each changed surface was searched with the potential PET-MAD-S 1.6, learned from r²SCAN without spin, with D3(BJ) added, in 480 to 768 relaxations from random starts, short hot dynamics, ligands placed anew and hops of anions. Only forms in which every ligand is whole and bonded to the reacting atom, and no other metal atom has moved by over 1.6 Å, were counted. Those counts include a deeper search, from new starts and with more moves of anions, for the surface without its Sn atom and 4 F. The vacancy was also searched without the limit on moves, which gained 0.1 eV at most. More starts were then made from these states' forms and their relatives' (with other ligands, or more or fewer, on this slab or a like one), and most were first relaxed and ranked with a second learned potential. Such a start led DFT to the given form of [the surface with 1 CO on its Sn atom]. This record's counts and times leave out that ranking, and the starts that weren't kept. Molecules' shapes and spins were searched with the learned potential OrbMol-v2. DFT relaxed the lowest one or few of each, and its own lowest is given. A lower form may exist."}, "known_errors": ["This sort of step hasn't been checked against measurements on surfaces.", "A search with twice the effort and another seed led DFT to a form of one of the changed surfaces over 0.1 eV lower in 11 of 46 repeated cases (by up to 1.33 eV). Those repeats were made without any deeper search. On halides, slabs with 1.5 to 2.1 times the atoms changed 12 cases' energies by 0.076 eV on average (2.1% of their mean size), and by at most 0.22. VASP, on the same structures and where it found the same total moments, changed 26 cases' energies by 0.035 eV on average (1.3% of their mean size), and by at most 0.18. A finer k-mesh changed 24 cases' energies by 0.007 eV on average (0.2% of their mean size), and by at most 0.08.", "With two or more ligands on the atom, one search alone can miss a far lower form. ", "Molecules and crystals passed our check of the changes between like cases, against measured or tabulated enthalpies, which include the vibrations that these energies lack. r²SCAN+rVV10's mean errors, with their shares of the enthalpies' mean size, were 0.17 eV (5%) for 19 sublimations of halides, 0.10 eV (9%) for 13 gaseous dimers and adducts, 0.31 eV (33%) for 9 gas reactions that each exchange two to four F for Cl (half of it from InF₃ alone) and 0.33 eV (35%) for 4 reactions that form gaseous acetylacetonates. In the first two groups its values mostly lie above the enthalpies. On r²SCAN+rVV10's structures the four shares were 4, 8, 50 and 52% in HSE06-D3(BJ); 11, 10, 39 and 46% in rev-vdW-DF2; 43, 42, 41 and 53% in RPBE; 4, 5, 35 and 24% in ωB97M-V.", "Energies are electronic ones, extrapolated to no smearing, with no zero-point, thermal or entropy terms and no spin–orbit coupling. They hold for this slab and coverage, and the slab's size wasn't varied for this case.", "These are differences between minima. No barrier was calculated, nor any decomposition of the ligands, and each gas is the one written molecule, though some would condense or form larger ones."], "doubts": ["Binding on this face changes with the number of layers. On the bare slab, split water is bound about 0.1 eV (6%) more weakly than with five or six."], "values": [{"quantity": "energy to take up the last ligand", "definition": "[the starting surface] + CO → [the surface with 1 CO on its Sn atom]", "eV": {"r²SCAN+rVV10": 0.61, "HSE06-D3(BJ)": 0.73, "rev-vdW-DF2": 0.67, "RPBE": 1.19, "ωB97M-V": 0.74}, "agreement": "The 4 methods with dispersion agree on the sign, and span 0.13 eV, or 21% of r²SCAN+rVV10's value. RPBE, without dispersion, has the same sign as r²SCAN+rVV10."}, {"quantity": "energy for the atom to leave with its ligands", "definition": "[the surface with 1 CO on its Sn atom] → [the surface without its Sn atom and 4 F] + SnF₄(CO)", "eV": {"r²SCAN+rVV10": 4.99, "HSE06-D3(BJ)": 4.72, "rev-vdW-DF2": 3.77, "RPBE": 1.39, "ωB97M-V": 4.98}, "agreement": "The 4 methods with dispersion agree on the sign, and span 1.22 eV, or 24% of r²SCAN+rVV10's value. RPBE, without dispersion, has the same sign as r²SCAN+rVV10."}, {"quantity": "energy for the atom to leave as its plain halide", "definition": "[the starting surface] → [the surface without its Sn atom and 4 F] + SnF₄", "eV": {"r²SCAN+rVV10": 5.96, "HSE06-D3(BJ)": 5.73, "rev-vdW-DF2": 4.69, "RPBE": 2.67, "ωB97M-V": 5.98}, "agreement": "The 4 methods with dispersion agree on the sign, and span 1.29 eV, or 22% of r²SCAN+rVV10's value. RPBE, without dispersion, has the same sign as r²SCAN+rVV10."}, {"quantity": "energy of the whole removal from this site", "definition": "[the starting surface] + CO → [the surface without its Sn atom and 4 F] + SnF₄(CO)", "eV": {"r²SCAN+rVV10": 5.6, "HSE06-D3(BJ)": 5.45, "rev-vdW-DF2": 4.43, "RPBE": 2.58, "ωB97M-V": 5.72}, "agreement": "The 4 methods with dispersion agree on the sign, and span 1.29 eV, or 23% of r²SCAN+rVV10's value. RPBE, without dispersion, has the same sign as r²SCAN+rVV10."}], "notes": ["In the search for the surface with 1 CO on its Sn atom, the learned potential met a form 2.37 eV below the given one, in which a ligand broke up or bonded to another atom than a metal's, and which DFT didn't calculate. That form was passed over, so the state may be metastable.", "With 1 CO, 1 of the surface's own F has gone to a new site, and that state's energy includes this, on which the methods can differ much.", "In r²SCAN+rVV10 the last CO's uptake costs energy. Only forms that hold it on this Sn atom were counted, so that state may be a forced one, whose energy includes the cost of opening the site, or a lower form was missed."], "states": {"about": "All of these are r²SCAN+rVV10's, unless a key names another method. An atom's number is its place in the cell, and a bonded neighbour is any atom within about 1.3 times the sum of the covalent radii. A slab's gap and edges are those of the whole thin slab at its k-points, surface states and underside included, so they aren't the material's own. Where a molecule has no bound empty level, its LUMO is a state of its box. The dipole is the whole cell's, and is positive where its positive end is on top. Numbers differ from state to state. Positions are those of the reacting atom, its ligands and their bonded neighbours, or of the atoms around a vacancy, with the vacuum along +z.", "each": [{"state": "the starting surface", "formula": "Sn₄₈O₈₄F₂₄", "bonded_neighbours_Å": {"Sn139": "F151 1.90, O109 2.09, O123 2.09, O131 2.09, O127 2.09, O121 2.09"}, "bonds_that_tie_it_to_the_surface_Å": {"Sn139": [2.09, 2.09, 2.09, 2.09, 2.09]}, "bader_charges_e": {"Sn139": 2.65}, "gap_eV": {"r²SCAN+rVV10": 2.17, "HSE06-D3(BJ)": 3.29}, "band_edges_from_the_vacuum_eV": {"r²SCAN+rVV10": {"highest_filled": -9.93, "lowest_empty": -7.76}, "HSE06-D3(BJ)": {"highest_filled": -10.93, "lowest_empty": -7.64}}, "dipole_e_Å": -0.01, "positions_Å": "O109 7.16 0.92 16.07; O121 9.24 0.74 18.04; O123 6.62 -1.09 18.04; O127 5.08 1.10 18.04; O131 7.70 2.94 18.04; Sn139 7.16 0.92 18.15; F151 7.16 0.92 20.05"}, {"state": "the surface with 1 CO on its Sn atom", "formula": "Sn₄₈CO₈₅F₂₄", "other_starts_relaxed_by_dft_lie_higher_by_eV": [0.58, 0.7, 0.87], "bonded_neighbours_Å": {"Sn139": "O109 2.02, O131 2.02, O123 2.06, O127 2.06, O121 2.07, C157 2.39"}, "bonds_that_tie_it_to_the_surface_Å": {"Sn139": [2.02, 2.02, 2.06, 2.06, 2.07]}, "ligands'_bonds_to_metal_atoms_Å": ["CO: C157–Sn139 2.39"], "rise_from_its_starting_place_Å": -0.14, "bader_charges_e": {"Sn139": 2.57, "C157": 1.2, "sum over the ligands": 0.12}, "gap_eV": {"r²SCAN+rVV10": 2.18, "HSE06-D3(BJ)": 3.3}, "band_edges_from_the_vacuum_eV": {"r²SCAN+rVV10": {"highest_filled": -9.44, "lowest_empty": -7.27}, "HSE06-D3(BJ)": {"highest_filled": -10.44, "lowest_empty": -7.14}}, "dipole_e_Å": 0.35, "positions_Å": "O109 7.18 0.87 15.99; O121 9.22 0.70 18.09; O123 6.64 -1.03 18.12; O127 5.11 1.15 18.06; O131 7.74 2.88 17.81; Sn139 7.16 0.95 18.01; C157 7.16 1.21 20.39; O158 7.15 1.23 21.50"}, {"state": "CO", "formula": "CO", "bader_charges_e": {"C1": 1.21}}, {"state": "the surface without its Sn atom and 4 F", "formula": "Sn₄₇O₈₄F₂₀", "other_starts_relaxed_by_dft_lie_higher_by_eV": [0.21, 0.46], "bonded_neighbours_Å": {"O109": "Sn85 1.97, Sn90 1.98", "O121": "Sn135 1.94, Sn143 1.95", "O131": "Sn136 1.94, Sn143 1.95", "O123": "Sn139 1.95, Sn133 1.95", "O127": "Sn139 1.95, Sn134 1.95", "Sn139": "O123 1.95, O127 1.95, O110 2.01, O126 2.16, O129 2.16", "Sn143": "O131 1.95, O121 1.95, O111 2.01, O122 2.11, O132 2.11", "Sn133": "O123 1.95, O128 2.04, O117 2.05, O115 2.06, F144 2.09, F149 2.15"}, "gap_eV": {"r²SCAN+rVV10": 1.68, "HSE06-D3(BJ)": 2.74}, "dipole_e_Å": 1.01, "positions_Å": "O109 7.17 0.92 16.01; O121 9.44 0.78 18.42; O123 6.51 -1.29 18.44; O127 4.86 1.07 18.44; O131 7.81 3.11 18.42; Sn133 7.75 -2.73 18.02; Sn139 4.66 -0.83 18.03; Sn143 9.67 2.67 18.02"}, {"state": "SnF₄(CO)", "formula": "SnCOF₄", "bonded_neighbours_Å": {"Sn1": "F5 1.89, F2 1.89, F3 1.89, F4 1.89, C6 2.57"}, "bader_charges_e": {"Sn1": 2.71, "F2": -0.7, "F3": -0.7, "F4": -0.7, "F5": -0.7, "C6": 1.22}, "homo_lumo_gap_eV": {"r²SCAN+rVV10": 6.48, "HSE06-D3(BJ)": 7.97}, "positions_Å": "Sn1 8.33 8.63 7.85; F2 9.13 7.20 6.91; F3 6.54 8.34 8.42; F4 9.44 9.49 9.12; F5 8.13 9.95 6.52; C6 8.60 6.84 9.67; O7 8.72 6.06 10.47"}, {"state": "SnF₄", "formula": "SnF₄", "bonded_neighbours_Å": {"Sn1": "F5 1.88, F4 1.88, F2 1.88, F3 1.88"}, "bader_charges_e": {"Sn1": 2.72, "F5": -0.68}}]}, "run_times": ["r²SCAN+rVV10 relaxation in our DFT code, with the learned potential PET-MAD choosing the steps, 10 runs (151 to 158 atoms): 72 to 251 s each on 16 vCPUs (AMD EPYC, AMD EPYC 9755, Intel Xeon).", "r²SCAN+rVV10 single point in our DFT code, with a search for lower electronic states, 10 runs (151 to 158 atoms): 98 to 306 s each on 16 vCPUs (AMD EPYC, AMD EPYC 9755, Intel Xeon).", "search for low forms with the learned potential PET-MAD and D3(BJ), 5 runs (151 to 158 atoms): 2,344 to 6,482 s each on 16 vCPUs (AMD EPYC, Intel Xeon).", "search for low forms with the learned potential PET-MAD and D3(BJ) (156 atoms): 2,001 s on 32 vCPUs (Intel Xeon).", "rev-vdW-DF2 single point in our DFT code, with a search for lower electronic states, 4 runs (151 to 158 atoms): 67 to 197 s each on 16 vCPUs (AMD EPYC, AMD EPYC 9755, Intel Xeon).", "RPBE single point in our DFT code, with a search for lower electronic states, 4 runs (151 to 158 atoms): 55 to 136 s each on 16 vCPUs (AMD EPYC, AMD EPYC 9755, Intel Xeon).", "HSE06-D3(BJ) single point in our DFT code, with a search for lower electronic states (156 atoms): 15 s on one H200.", "ωB97M-V single point in our DFT code, with a search for lower electronic states (156 atoms): 35 s on one H200.", "HSE06-D3(BJ) single point in our DFT code, with a search for lower electronic states (158 atoms): 19 s on one H100.", "ωB97M-V single point in our DFT code, with a search for lower electronic states (158 atoms): 45 s on one H100.", "search for a molecule's low forms with the learned potential OrbMol-v2, 3 runs (3 to 7 atoms): 7 to 18 s each on 8 vCPUs (AMD EPYC).", "r²SCAN+rVV10 relaxation of a molecule in our DFT code, with the learned potential OrbMol-v2 choosing the steps, 3 runs (2 to 7 atoms): 11 to 35 s each on 16 vCPUs (AMD EPYC).", "r²SCAN+rVV10 single point of a molecule in our DFT code, with a search for lower electronic states, 3 runs (2 to 7 atoms): 35 to 140 s each on 8 vCPUs (AMD EPYC, Intel Xeon).", "rev-vdW-DF2 single point of a molecule in our DFT code, with a search for lower electronic states, 3 runs (2 to 7 atoms): 18 to 44 s each on 8 vCPUs (AMD EPYC, AMD EPYC 9755).", "RPBE single point of a molecule in our DFT code, with a search for lower electronic states, 3 runs (2 to 7 atoms): 10 to 19 s each on 8 vCPUs (AMD EPYC, AMD EPYC 9755).", "HSE06-D3(BJ) single point of a molecule in our DFT code, with a search for lower electronic states (2 atoms): 18 s on 8 vCPUs (AMD EPYC).", "ωB97M-V single point of a molecule in our DFT code, with a search for lower electronic states (2 atoms): 92 s on 8 vCPUs (AMD EPYC).", "HSE06-D3(BJ) single point in our DFT code, with a search for lower electronic states, 2 runs (151 atoms): 732 to 964 s each on 16 vCPUs (AMD EPYC, Intel Xeon).", "ωB97M-V single point in our DFT code, with a search for lower electronic states, 2 runs (151 atoms): 1,204 to 1,850 s each on 16 vCPUs (AMD EPYC, Intel Xeon).", "HSE06-D3(BJ) single point of a molecule in our DFT code, with a search for lower electronic states (7 atoms): 10 s on one H100.", "ωB97M-V single point of a molecule in our DFT code, with a search for lower electronic states (7 atoms): 17 s on one H100.", "HSE06-D3(BJ) single point of a molecule in our DFT code, with a search for lower electronic states (5 atoms): 10 s on one H200.", "ωB97M-V single point of a molecule in our DFT code, with a search for lower electronic states (5 atoms): 13 s on one H200."]}